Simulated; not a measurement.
{"formula": "BiInO4", "space_group": "P2/c", "property": "infrared spectrum", "method": {"name": "r²SCAN, from the harmonic vibrations at Γ and the Born charges", "program": "dft", "known_error": "In our tests of r²SCAN on 200 measured infrared and Raman lines of 41 crystals, half of the frequencies were within 1.6% and nine in ten within 7%, soft ones worst, but no intensity was compared with a measurement."}, "notes": ["By symmetry, the optical modes are 8Ag + 10Bg, seen in Raman spectra alone; and 7Au + 8Bu, seen in infrared spectra alone.", "Only a few kinds of bond are examined in naming a mode's motion, so it may also stretch others.", "The lines are at their harmonic, transverse frequencies. Stability away from Γ wasn't calculated. Intensities are areas, averaged over directions and for a mole of the formula as it's written. A relative one has the largest as 100, and is null where symmetry forbids the line. Brackets give the direction of the field that is absorbed. Only the main shares of the kinetic energy are given.", "The values leave out spin–orbit coupling.", "The remaining notes are on the crystal's structure and ground state.", "The gap of an oxide of Zn, Cd, In or tetravalent Sn in r²SCAN is often half the real one."], "caution": "Some of these results are doubtful; see the notes after them.", "values": {"infrared_active_lines": 15, "strongest_line_cm-1": null}, "structure": {"cell": {"a": 4.947, "b": 5.876, "c": 5.395, "beta": 91.66}, "sites": [["Bi", "2e", 0, 0.1746, 0.25], ["In", "2f", 0.5, 0.6725, 0.25], ["O", "4g", 0.2277, 0.0991, 0.9301], ["O", "4g", 0.2663, 0.3965, 0.4183]], "relaxed_in": "r²SCAN", "starting_structure": "a calculated one from the Open Quantum Materials Database"}, "ground_state": {"method": "r²SCAN", "program": "dft", "energy_above_hull_meV_per_atom": 28, "magnetic_order": "none"}, "notes_on_the_results": {"notes": ["In r²SCAN the least direct gap is only 0.25 eV, under our limit of 0.3 eV, below which the response to a field may not be converged. So the spectrum's numbers are only as calculated, and none but the number of lines counts as a value.", "The second strongest line, at 450 cm⁻¹, is 94% as strong as the strongest, so a small error could make them change places.", "The Born charges, as means over directions and each element's atoms, are 4.81 for Bi, 3.81 for In and −2.16 for O. A line's dipole needn't follow from the mean Born charges, since their principal values run from −3.15 to −1.22 for O."]}, "run_times": {"this_property": ["r²SCAN DFPT Γ-point phonons, permittivity and Born charges with their ground state (12 atoms, 240 k-points, further k-points of its own for the field's response): 3.4 min on 16 vCPUs (AMD EPYC)."]}}